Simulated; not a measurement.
{"formula": "AgAlTe2", "space_group": "I-42d", "property": "relaxed structure and ground state", "method": {"name": "rev-vdW-DF2", "program": "VASP 6.6.1", "in_general": "The crystal is relaxed with density functional theory in VASP, a plane-wave PAW code, using rev-vdW-DF2, a nonlocal van der Waals functional, with spin. DFT starts from a learned potential's guess (PET-MAD or PET-OMat) where that lies near the starting structure, and from the starting structure too where the guess goes far. A few collinear magnetic orders are tried wherever a moment survives, and the relaxation keeps the starting symmetry unless such an order lowers it. All this is at 0 K, for perfectly ordered crystals, without zero-point energy, spin–orbit coupling or a Hubbard U. VASP gives the energies, forces and stresses, and our own optimiser moves the atoms and the cell, with the stress corrected for the finite cutoff.", "caveats": ["Spin–orbit coupling, which is left out, may narrow this gap. In our tests on 257 tellurides, pooled over methods from PBE and r²SCAN to hybrids and G₀W₀, it took 0.2 eV off the gap in the median, and up to 0.6."]}, "values": {"volume_Å3_per_atom": 30.77, "density_g_per_cm3": 5.26, "formation_energy_eV_per_atom": -0.315, "band_gap_eV": 1.02, "least_direct_gap_eV": 1.02, "magnetic_order": "none"}, "structure": {"cell": {"a": 6.365, "c": 12.153}, "sites": [["Ag", "4a", 0, 0, 0], ["Al", "4b", 0, 0, 0.5], ["Te", "8d", 0.2684, 0.25, 0.125]], "relaxed_in": "rev-vdW-DF2", "starting_structure": "a measured one from the Crystallography Open Database", "before_relaxation": {"space_group": "I-42d", "cell": {"a": 6.296, "c": 11.83}, "sites": [["Ag", "4a", 0, 0, 0], ["Al", "4b", 0, 0, 0.5], ["Te", "8d", 0.26, 0.25, 0.125]]}}, "measured": ["Measured at an unlisted temperature: a = 6.296 Å and c = 11.830 Å (Hahn et al., Zeitschrift für anorganische und allgemeine Chemie, 1953; COD 1509169). The relaxed volume is 5.0% larger. In the measured cell, the relaxed fractional coordinates put every atom within 0.06 Å of its measured place."], "notes_on_the_results": {"notes": ["Relaxed AgAlTe₂: space group I-42d, 8 atoms in the primitive cell, 30.77 Å³ per atom, 5.26 g/cm³", "Neighbours: Ag has 4 Te at 2.79 Å [AgTe₄ tetrahedron, angles 107 to 114°]. Al has 4 Te at 2.65 Å [AlTe₄ tetrahedron]. Te has 2 Al at 2.65 Å and 2 Ag at 2.79 Å.", "Formation energy: −0.315 eV per atom, from fcc Ag (space group Fm-3m), fcc Al (space group Fm-3m) and trigonal Te (space group P3_121).", "Magnetism: no moments survive from a start with parallel spins.", "Band gap (rev-vdW-DF2): 1.02 eV, direct, at Γ. Spin–orbit coupling, which is left out, may narrow this gap. In our tests on 257 tellurides, pooled over methods from PBE and r²SCAN to hybrids and G₀W₀, it took 0.2 eV off the gap in the median, and up to 0.6."]}, "run_times": {"this_calculation": ["VASP, rev-vdW-DF2 single point, 2 runs (8 atoms): 34 s (16 k-points, spin-polarised, light settings) and 43 s (75 k-points) on 16 vCPUs.", "The learned potential PET-OMat, finite-difference Hessian to precondition DFT's relaxation, 2 runs (8 atoms): 10 to 14 s each on 4 vCPUs (AMD EPYC).", "VASP, rev-vdW-DF2 relaxation, 2 runs (8 atoms, 3 steps): 82 s (16 k-points) and 1.9 min (75 k-points) on 16 vCPUs (Intel Xeon).", "VASP, rev-vdW-DF2 single point with band energies (8 atoms, 36 k-points, bands at 42 k-points): 82 s on 16 vCPUs (Intel Xeon).", "Together these used 97 vCPU-minutes."]}}